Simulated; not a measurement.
{"formula": "Ba3La2Ge4", "space_group": "P2_1/c", "property": "relaxed structure and formation energy", "method": {"name": "r²SCAN", "program": "dft", "known_error": "On alloys and other crystals with few anions or none in our tests, it missed measured formation enthalpies by 0.05 eV per atom and volumes by 1.5% on average. Its competing phases and elements may have used any of our builds. Put on one zero, their energies agreed within 0.13 meV per atom in nine of ten, but about one magnetic run in fifty ended in another state."}, "notes": ["A learned potential took the relaxation's first steps, and DFT finished it. No distortion of lower symmetry was looked for, except any that an order of spins or orbitals brings, so the crystal may be unstable against one.", "The hull is built from a list of measured and predicted phases of these elements, in the same method. Most of those were relaxed by a learned potential and then loosely by DFT, which in a few left the potential's cell as it was.", "A label such as Ba1 counts that element's sites, in the structure's order.", "The formation energy is relative to bcc Ba, double hcp La and diamond Ge.", "Our list of phases has no other structure of this formula, so none was compared."], "caution": "Some of these results are doubtful; see the notes after them.", "structure": {"cell": {"a": 8.56, "b": 8.607, "c": 8.259, "beta": 106.06}, "sites": [["Ba", "2a", 0, 0, 0], ["Ba", "4e", 0.3049, 0.1812, 0.424], ["La", "4e", 0.2609, 0.6794, 0.2484], ["Ge", "4e", 0.0102, 0.606, 0.8938], ["Ge", "4e", 0.4286, 0.5385, 0.6177]], "relaxed_in": "r²SCAN", "before_relaxation": {"source": "a guess, made by putting other elements into another crystal's structure, and relaxing or resizing it with learned potentials", "space_group": "P2_1/c", "cell": {"a": 8.584, "b": 8.554, "c": 8.224, "beta": 106.56}, "sites": [["Ba", "2a", 0, 0, 0], ["Ba", "4e", 0.3044, 0.1783, 0.4192], ["La", "4e", 0.2629, 0.6761, 0.2475], ["Ge", "4e", 0.0057, 0.6073, 0.892], ["Ge", "4e", 0.4292, 0.5383, 0.618]]}}, "values": {"formation_energy_eV_per_atom": -0.821, "energy_above_hull_meV_per_atom": 0, "cohesive_energy_eV_per_atom": 4.1, "band_gap_eV": 0.17, "gap_is_direct": false, "least_direct_gap_eV": 0.19, "density_g_per_cm3": 5.57, "volume_Å3_per_atom": 32.49, "magnetic_order": "none", "dimensions_of_bonding": 3, "is_polar": false, "nearest_neighbours_Å": {"Ge–Ge": 2.57, "La–Ge": 3.16, "Ba–Ge": 3.36}, "neighbours": {"Ba1": "6 Ge (2 at 3.36, 2 at 3.51 and 2 at 3.54 Å), 4 La at 3.78 Å and 4 Ba (2 at 3.96 and 2 at 4.06 Å)", "Ba2": "7 Ge at 3.40 to 4.03 Å, 2 Ba at 3.96 and 4.06 Å and 2 La at 4.12 and 4.18 Å", "La": "6 Ge at 3.16 to 3.36 Å and 4 Ba (2 at 3.78, 1 at 4.12 and 1 at 4.18 Å)", "Ge1": "1 Ge at 2.57 Å, 3 La (1 at 3.18, 1 at 3.30 and 1 at 3.36 Å) and 5 Ba at 3.36 to 3.69 Å", "Ge2": "1 Ge at 2.65 Å, 3 La (1 at 3.16, 1 at 3.19 and 1 at 3.23 Å) and 5 Ba (4 at 3.40 to 3.55 and 1 at 4.03 Å)"}, "lowest_mixture_of_other_formulas": [{"formula": "BaGe", "space_group": "Cmcm", "share_of_atoms": 0.444, "formation_energy_eV_per_atom": -0.719, "structure_is_from": "the Materials Project"}, {"formula": "La4Ge3", "space_group": "I-43d", "share_of_atoms": 0.389, "formation_energy_eV_per_atom": -0.974, "structure_is_by_analogy": true}, {"formula": "Ba2Ge", "space_group": "Pnma", "share_of_atoms": 0.167, "formation_energy_eV_per_atom": -0.64, "structure_is_from": "the Materials Project"}], "energy_above_that_mixture_meV_per_atom": -16}, "notes_on_the_results": {"notes": ["With a gap as narrow as this crystal's, r²SCAN can put the wrong valley lowest, as it does in Ge.", "The relaxed crystal is itself among the listed phases, one built by analogy with a form of La₂Y₃Ge₄.", "No moments survive from a start with parallel spins.", "The band gap is indirect, from a point near k = (0.21, 0.46, −0.54) to a point near k = (0.25, 0.25, 0.25). At their nearest, the two edges' k-points lie 0.22 Å⁻¹ apart. The least direct gap lies at the zone-boundary point k = (0.5, 0.5, −0.5). Here k is in the reciprocal axes of the conventional cell.", "In r²SCAN, a gap as narrow as this crystal's is often half the real one, or less."]}, "run_times": {"relaxation_and_ground_state": ["The learned potential PET-MAD, first guess at the structure, which DFT may not use (18 atoms): 10 s on 4 vCPUs (AMD EPYC).", "r²SCAN single point, 4 runs (18 atoms): from 9 s (3×3×3 k-mesh, spin-polarised, light settings) to 16 s (96 k-points) on 16 vCPUs (AMD EPYC), summing to 50 s.", "r²SCAN single point (18 atoms, 3×3×3 k-mesh, light settings): 15 s on 4 vCPUs (AMD EPYC).", "r²SCAN relaxation (18 atoms, 36 k-points, 6 steps): 18 s on 16 vCPUs (AMD EPYC).", "r²SCAN single point with band energies, 5 runs (18 atoms, 36 k-points): from 10 s (bands at 15 k-points) to 30 s (bands at 87 k-points) on 16 vCPUs (AMD EPYC), summing to 89 s.", "Together these used 44 vCPU-minutes."]}}